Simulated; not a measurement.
{"formula": "CaRh2", "space_group": "Fd-3m", "property": "electric field gradients and quadrupole couplings", "method": {"name": "r²SCAN", "program": "dft", "known_error": "In our tests on 74 crystals, 83 quadrupole couplings of various elements lay typically 10% from the measured ones, and within 25% four times in five, though small ones can be far off."}, "notes": ["The gradients are for atoms at rest. Vzz is the tensor's principal value of largest size.", "The remaining notes are on the crystal's structure and ground state.", "A real form can lie above another if it is made at high pressure or temperature. DFT can also misrank two forms, as r²SCAN puts rutile above anatase, and hcp Co above bcc."], "caution": "Some of these results are doubtful; see the notes after them.", "values": {"sites": {"Ca": {"Vzz_1e21_V_per_m2": 0.0}, "Rh": {"Vzz_1e21_V_per_m2": -0.04}}}, "structure": {"origin_choice": 2, "cell": {"a": 7.502}, "sites": [["Ca", "8a", 0.125, 0.125, 0.125], ["Rh", "16d", 0.5, 0.5, 0.5]], "relaxed_in": "r²SCAN", "starting_structure": "a calculated one from the Materials Project"}, "ground_state": {"method": "r²SCAN", "program": "dft", "energy_above_hull_meV_per_atom": 7, "magnetic_order": "none"}, "notes_on_the_results": {"notes": ["At Rh, a coarser mesh of k-points changes the gradient by 68%.", "By Löwdin's projections, Rh's d orbitals hold 8.33 electrons, and dxy + dx²−y² − (dxz + dyz)/2 − dz² is +0.32, with z along the axis of Vzz. These counts move charge from anions to cations, so they compare only between sites with like neighbours, and to about 0.03 electron. A positive imbalance makes Vzz more positive, but uneven p orbitals, which aren't counted, often outweigh it.", "At Rh the asymmetry comes out as 0.00, with Vzz along ⟨111⟩. Only Vzz is given as a value, and it shows only that the gradient is near zero, since in a metal so small a one may be mostly the k-mesh's noise.", "The remaining notes are on the crystal's structure and ground state.", "The crystal lies 7 meV per atom above another structure of this formula, one built by analogy with a form of Ca₂RhAl₃, in space group P6_3/mmc."]}, "run_times": {"this_property": ["r²SCAN single point with electric field gradients, 2 runs (6 atoms): 4 s (12×12×12 k-mesh) and 7 s (16×16×16 k-mesh) on 4 vCPUs (AMD EPYC).", "r²SCAN single point (6 atoms, 1,024 k-points): 4 s on 4 vCPUs (AMD EPYC).", "Together these used 60 vCPU-seconds."]}}